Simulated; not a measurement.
{"formula": "Cs2CeSe2I2", "space_group": "I4/mmm", "property": "effective masses", "method": {"name": "r²SCAN+rVV10 without spin–orbit coupling or phonons, as the bare bands' conductivity masses, averaged over each edge's carriers at 300 K", "program": "The DFT code and BoltzTraP2 26.3.1"}, "notes": ["A carrier's mass is the harmonic mean over directions.", "The distance to the next band is the least at one k-point, among the states within 0.1 eV of the edge.", "A density-of-states mass gives the effective density of states at 300 K, and can lie under the conductivity mass where a band isn't parabolic.", "Spin–orbit coupling on its heavy atoms can change the masses markedly.", "Values are capped at 50 mₑ. A heavier mass is only rough, and the interpolation's noise can make it far too light.", "Coordinates of k are in the reciprocal axes of the conventional cell.", "The remaining notes are on the crystal's structure and ground state.", "r²SCAN leaves the 4f electron of trivalent Ce at the Fermi level, which can make an insulator a metal. A partly filled 4f shell has several states in r²SCAN, and a calculation can end in one that is up to 0.1 eV per atom above the lowest.", "The ground state's two gaps alone don't show whether spin–orbit coupling has inverted the bands.", "With spin–orbit coupling a gap in r²SCAN+rVV10 is usually too narrow, unless the bands are inverted, so it needn't be nearer the real one than the gap without."], "caution": "Some of these results are doubtful; see the notes after them.", "structure": {"cell": {"a": 5.563, "c": 19.047}, "sites": [["Cs", "4e", 0, 0, 0.3677], ["Ce", "2a", 0, 0, 0], ["Se", "4c", 0, 0.5, 0], ["I", "4e", 0, 0, 0.1654]], "relaxed_in": "r²SCAN+rVV10", "starting_structure": "a calculated one from the Alexandria database"}, "values": {"electron_mass_mₑ": 45, "electron_masses_by_direction_mₑ": {"in the ab plane": 31, "along c": "over 50"}, "electron_density_of_states_mass_mₑ": 39, "effective_density_of_conduction_states_at_300_K_per_cm3": 6e+21, "conduction_bottom_at": "zone-boundary point k = (0.5, 0.5, 0)", "distance_to_the_next_conduction_band_eV": 0.0, "hole_mass_mₑ": 0.57, "hole_masses_by_direction_mₑ": {"in the ab plane": 0.38, "along c": "over 50"}, "hole_density_of_states_mass_mₑ": 1.4, "effective_density_of_valence_states_at_300_K_per_cm3": 4.1e+19, "valence_top_at": "zone-boundary point k = (0.5, 0.5, 0)", "distance_to_the_next_valence_band_eV": 1.05}, "ground_state": {"method": "r²SCAN+rVV10", "program": "dft", "energy_above_hull_meV_per_atom": 106, "magnetic_order": "none"}, "notes_on_the_results": {"notes": ["Electrons, whose edge lies at the zone-boundary point k = (0.5, 0.5, 0): 30.7 mₑ in the ab plane and 970 along c, with a harmonic mean of 45.3. Their density-of-states mass, with all bands and valleys, is 38.6 mₑ. At the edge's own wavevector, the next band lies 0.01 eV higher. Among the states within 0.1 eV of the edge, that vertical distance falls to zero.", "Holes, whose edge lies at the zone-boundary point k = (0.5, 0.5, 0): 0.38 mₑ in the ab plane and over 47000 along c, with a harmonic mean of 0.57. Their density-of-states mass, with all bands and valleys, is 1.38 mₑ. At the edge's own wavevector, the next band lies 1.15 eV lower. Among the states within 0.1 eV of the edge, that vertical distance falls to about 1.05 eV.", "The gap of these bands, 0.34 eV, is well under HSE06's with spin–orbit coupling, 0.75, so their edges may be other states than the real ones, or have other shapes.", "The conduction band may be cerium's 4f, which r²SCAN misplaces.", "The remaining notes are on the crystal's structure and ground state.", "In r²SCAN+rVV10, a gap as narrow as this crystal's is often half the real one, or less.", "Its Ce comes out tetravalent, with no moment, which is doubtful in a compound without N, O, F or Cl: in our tests Ce was trivalent in all 30 such compounds that had a gap and a measured structure, though most of their formulas ask for that. So the real crystal, if it exists, may have moments on Ce, and then a narrower gap or none, whatever the method's usual error."], "on_the_method": {"known_error": "We have no test on bands as narrow as its electrons', whose masses depend strongly on the functional, and whose real carriers often hop as small polarons."}}, "run_times": {"this_property": ["r²SCAN+rVV10 single point with band energies, 2 runs (7 atoms, 72 k-points): 11 s (bands at 1 k-point) and 15 s (bands at 30 k-points) on 4 vCPUs (Intel Xeon).", "r²SCAN+rVV10 single point with band energies, 5 runs (7 atoms, 72 k-points): from 8 s (bands at 131 k-points) to 13 s (bands at 82 k-points) on 16 vCPUs (Intel Xeon), summing to 53 s.", "BoltzTraP2, band interpolation and Boltzmann transport (7 atoms, 8 bands, 349 irreducible k-points): 10 s on 4 vCPUs (Intel Xeon).", "Together these used 17 vCPU-minutes."]}}